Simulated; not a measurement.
{"formula": "C14H14Cl2N4Pb", "space_group": "P2/c", "property": "surface energy and band edges", "of": {"face": "(1 0 0)", "termination": "half a plane of Cl, with half a plane of Pb at 1.22 Å, H at 2.20 Å, half a plane of Cl at 2.44 Å and C at 3.12 Å beneath it as cut"}, "method": {"name": "r²SCAN+rVV10 on a slab, with HSE06 for the band edges that are marked so", "program": "dft", "known_error": "In our tests on ten faces, ionisation energies were on average 0.4 eV off in HSE06 and 0.8 in r²SCAN, and up to 1.1 and 1.7 too low (MgO), and seven faces' affinities 0.3 and 0.4 eV off on average, and up to 0.9 and 1.2; the surface energy is untested."}, "notes": ["The band edges are the crystal's own, and leave out the face's states in the gap.", "Layers, chains or molecules can stay where the learned potential left them, with forces under the limit, so the outer atoms' moves are unsure.", "The cut isn't flat, but goes round some atoms.", "The cut breaks 3.1 Pb–N (2.66 Å) bonds per nm², besides 3.1 H–Cl (2.56 Å) contacts, for the two new faces together.", "The slab is bare and stoichiometric. A learned potential (PET-OMat) chose its cut and starting positions, from which r²SCAN+rVV10 relaxed it, with its middle held. A reconstruction may have been missed.", "The remaining notes are on the crystal's structure and ground state.", "Without spin–orbit coupling, the gap in r²SCAN+rVV10 of a halide of Tl or Pb is typically about 10% too narrow."], "caution": "Some of these results are doubtful; see the notes after them.", "structure": {"cell": {"a": 12.891, "b": 4.008, "c": 15.9, "beta": 97.18}, "sites": [["Pb", "2e", 0, 0.0159, 0.25], ["C", "4g", 0.1484, 0.0441, 0.0837], ["C", "4g", 0.22, 0.0201, 0.5276], ["C", "4g", 0.2522, 0.2118, 0.6928], ["C", "4g", 0.312, 0.191, 0.5559], ["C", "4g", 0.3281, 0.2849, 0.6415], ["C", "4g", 0.3666, 0.1568, 0.4072], ["C", "4g", 0.3875, 0.276, 0.4968], ["N", "4g", 0.1634, 0.0511, 0.6648], ["N", "4g", 0.4658, 0.4592, 0.5281], ["H", "4g", 0.0762, 0.1764, 0.0628], ["H", "4g", 0.2017, 0.0612, 0.9627], ["H", "4g", 0.2607, 0.2877, 0.7589], ["H", "4g", 0.293, 0.2636, 0.3771], ["H", "4g", 0.3566, 0.1138, 0.9058], ["H", "4g", 0.3982, 0.4185, 0.6662], ["H", "4g", 0.4304, 0.2248, 0.372], ["Cl", "4g", 0.0955, 0.4734, 0.8635]], "relaxed_in": "r²SCAN+rVV10", "starting_structure": "a measured one from the Crystallography Open Database", "slab": {"atoms": 140, "thickness_A": 25.6, "surface_cell": {"a": 4.01, "b": 15.9, "gamma": 90.0}}}, "values": {"surface_energy_J_per_m2": 0.24, "ionisation_energy_eV": 6.28, "electron_affinity_eV": 4.22, "ionisation_energy_hse06_eV": 6.68, "electron_affinity_hse06_eV": 3.84, "gap_at_face_eV": 1.69, "filled_surface_states_above_valence_top_eV": 0.12, "empty_surface_states_below_conduction_bottom_eV": 0.25, "tensile_surface_stress_averaged_over_directions_N_per_m": 0.1, "outer_atoms_move_out_from_slab_middle_A": {"Cl": -0.43}}, "ground_state": {"method": "r²SCAN+rVV10", "program": "dft", "energy_above_hull_meV_per_atom": 223, "magnetic_order": "none"}, "notes_on_the_results": {"notes": ["The gap at the face isn't converged with thickness: a thinner slab's is at most 1.31 eV.", "The values leave out spin–orbit coupling, which takes the crystal's gap from 2.05 to 2.03 eV, and can move both band edges."]}, "run_times": {"this_property": ["The learned potential PET-OMat, first guess at the structure, which DFT may not use (70 atoms): 38 s on 4 vCPUs (AMD EPYC).", "The learned potential PET-OMat, screening and relaxations of candidate slabs, 4 runs: from 2.9 min (at most 128 atoms, 1 face) to 11 min (at most 200 atoms, 6 faces) on 16 vCPUs, summing to 20 min.", "r²SCAN+rVV10 relaxation in a fixed cell, 6 runs (cell with vacuum): from 85 s (70 atoms, 8 k-points, 12 steps) to 8.3 min (210 atoms, 4 k-points, 23 steps) on 16 vCPUs (Intel Xeon), summing to 25 min.", "r²SCAN+rVV10 single point, 13 runs: from 15 s (70 atoms, 3 k-points, cell with vacuum) to 1.8 min (140 atoms, 10 k-points, cell with vacuum) on 16 vCPUs, summing to 9.1 min.", "r²SCAN+rVV10 single point with band energies, 5 runs: from 14 s (70 atoms, 15 k-points, bands at 1 k-point) to 2.9 min (140 atoms, 10 k-points, bands at 26 k-points, cell with vacuum) on 16 vCPUs (Intel Xeon), summing to 8.1 min.", "HSE06 single point with band energies (70 atoms, 15 k-points, bands at 1 k-point): 29 s on 32 vCPUs (AMD EPYC).", "HSE06 single point, 3 runs (3 k-points, cell with vacuum): from 48 s (70 atoms) to 2.7 min (140 atoms) on 16 vCPUs, summing to 4.7 min.", "Together these used 18 vCPU-hours.", "These runs were for 3 cuts of its faces together."]}}